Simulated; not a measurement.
{"formula": "Ti2BN", "space_group": "Cmcm", "property": "surface energy and work function", "of": {"face": "(0 0 1)", "termination": "Ti2BN, with Ti2BN at 1.50 Å beneath it as cut"}, "method": {"name": "r²SCAN on a slab", "program": "dft", "known_error": "In our r²SCAN tests, work functions were 0.2 eV too low on average and up to 0.7 (37 faces of 16 crystals), and five elements' mean surface energies within 21% of measurement; compounds' are untested."}, "notes": ["The surface stress is rough: in our test on one face of a metal, it went from 0.8 to 1.9 N/m with the mesh and the thickness.", "The cut breaks 41.0 Ti–Ti (2.89 to 3.01 Å), 14.9 Ti–B (2.30 Å), 14.9 Ti–N (2.17 Å) and 3.7 B–B (1.78 Å) bonds per nm², for the two new faces together.", "The slab is bare and stoichiometric. A learned potential (PET-OMat) chose its cut and starting positions, from which r²SCAN relaxed it. A reconstruction may have been missed, and no other thickness was tried."], "structure": {"cell": {"a": 3.137, "b": 17.101, "c": 3.01}, "sites": [["Ti", "4c", 0, 0.072, 0.25], ["Ti", "4c", 0, 0.3078, 0.25], ["B", "4c", 0, 0.4721, 0.25], ["N", "4c", 0, 0.1891, 0.25]], "relaxed_in": "r²SCAN", "starting_structure": "a calculated one from the Alexandria database", "slab": {"atoms": 32, "thickness_A": 12.0, "surface_cell": {"a": 3.14, "b": 8.69, "gamma": 79.6}}}, "values": {"surface_energy_J_per_m2": 2.94, "work_function_eV": 3.41, "tensile_surface_stress_averaged_over_directions_N_per_m": 2.2, "outer_atoms_move_out_from_slab_middle_A": {"Ti": {"least": -0.21, "greatest": 0.07}, "B": -0.04, "N": -0.09}}, "ground_state": {"method": "r²SCAN", "program": "dft", "energy_above_hull_meV_per_atom": 19, "magnetic_order": "none"}, "run_times": {"this_property": ["The learned potential PET-OMat, first guess at the structure, which DFT may not use (8 atoms): 10 s on 4 vCPUs (AMD EPYC).", "The learned potential PET-OMat, screening and relaxations of candidate slabs, 3 runs (at most 112 atoms): from 32 s (1 face) to 4.0 min (15 faces) on 16 vCPUs (AMD EPYC), summing to 5.3 min.", "r²SCAN relaxation in a fixed cell (16 atoms, 144 k-points, cell with vacuum, 6 steps): 38 s on 4 vCPUs (Intel Xeon 6975P-C).", "r²SCAN single point, 2 runs: 30 s (16 atoms, 324 k-points, cell with vacuum) and 42 s (8 atoms, 2,592 k-points) on 4 vCPUs.", "r²SCAN relaxation in a fixed cell, 2 runs (32 atoms, 60 k-points, cell with vacuum): 34 s (5 steps) and 39 s (6 steps) on 16 vCPUs (AMD EPYC).", "r²SCAN single point, 4 runs: from 13 s (8 atoms, 2,772 k-points) to 41 s (32 atoms, 126 k-points, cell with vacuum) on 16 vCPUs (AMD EPYC), summing to 96 s.", "Together these used 2.3 vCPU-hours.", "These runs were for 3 cuts of its faces together."]}}